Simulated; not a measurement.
{"formula": "ZrAsS", "space_group": "Immm", "property": "electric field gradients and quadrupole couplings", "method": {"name": "r²SCAN", "program": "dft", "known_error": "In our tests on 74 crystals, 83 quadrupole couplings of various elements lay typically 10% from the measured ones, and within 25% four times in five, though small ones can be far off."}, "notes": ["The gradients are for atoms at rest. Vzz is the tensor's principal value of largest size. A coupling is the size of eQVzz/h, for the isotope's tabulated quadrupole moment Q (Stone, IAEA, INDC(NDS)-0833, 2021)."], "caution": "Some of these results are doubtful; see the notes after them.", "values": {"sites": {"Zr": {"Vzz_1e21_V_per_m2": 2.84, "asymmetry": 0.74, "isotope": "91Zr", "quadrupole_coupling_size_MHz": 12.1, "highest_NQR_line_MHz": 3.34}, "As": {"Vzz_1e21_V_per_m2": 19.6, "asymmetry": 0.41, "Vzz_axis": "along b (towards a neighbouring As)", "isotope": "75As", "quadrupole_coupling_size_MHz": 147, "highest_NQR_line_MHz": 75.6}, "S": {"Vzz_1e21_V_per_m2": -1.56, "asymmetry": 0.05, "isotope": "33S", "quadrupole_coupling_size_MHz": 2.62, "highest_NQR_line_MHz": 1.31}}}, "structure": {"cell": {"a": 3.646, "b": 5.111, "c": 12.468}, "sites": [["Zr", "4i", 0, 0, 0.3612], ["As", "4g", 0, 0.2367, 0], ["S", "4j", 0.5, 0, 0.2124]], "relaxed_in": "r²SCAN", "starting_structure": "a calculated one, made by putting other elements into a structure from the Materials Project or the Crystallography Open Database and relaxing it with the learned potential PET-OMat"}, "ground_state": {"method": "r²SCAN", "program": "dft", "energy_above_hull_meV_per_atom": 0, "magnetic_order": "none"}, "notes_on_the_results": {"notes": ["By Löwdin's projections, As's p orbital along the axis of Vzz holds 0.98 electrons, and the two across it 1.31 each on average. These counts move charge from anions to cations, so they compare only between sites with like neighbours, and to about 0.03 electron. In our tests such counts followed large changes of a gradient, but not always those of about 10%.", "At Zr and S, a coarser mesh of k-points may change the gradient by up to a quarter, or by 0.04 × 10²¹ V/m² where it is small."]}, "run_times": {"this_property": ["r²SCAN single point with electric field gradients, 2 runs (6 atoms): 9 s (2,000 k-points) and 17 s (3,888 k-points) on 16 vCPUs (AMD EPYC).", "r²SCAN single point (6 atoms, 800 k-points): 21 s on 4 vCPUs (AMD EPYC).", "Together these used 8.3 vCPU-minutes."]}}